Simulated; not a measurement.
{"formula": "ZnSb", "space_group": "Pbca", "property": "sound speeds, the Debye temperature, and rough estimates of the thermal conductivity", "method": {"name": "Christoffel's equation for sound, starting from the crystal as relaxed in vdW-DF3-opt2", "program": "VASP 6.6.1", "run_in": "vdW-DF3-opt2", "by_quantity": ["Debye temperature, longitudinal speed of sound, transverse speed of sound: vdW-DF3-opt2, from the elastic constants"], "in_general": "The elastic constants, from strained cells in the ground state's own method, give the speeds and the Debye temperature. Cahill's model gives the conductivity of a glass, and Slack's formula a rough one for the crystal, with no scattering calculated and the anharmonicity guessed from Poisson's ratio. In our test on 51 measured crystals, with r²SCAN's elastic constants, Slack's was typically off by a factor of 2.6, either way. The ground state's own program gives the stresses. Our own scripts fit the elastic constants to them, and apply the published formulas."}, "structure": {"cell": {"a": 6.251, "b": 7.743, "c": 8.127}, "sites": [["Zn", "8c", 0.0424, 0.1065, 0.1268], ["Sb", "8c", 0.1419, 0.5839, 0.89]], "relaxed_in": "vdW-DF3-opt2", "starting_structure": "a measured one from the Crystallography Open Database"}, "values": {"longitudinal_sound_speed_of_a_polycrystal_in_km/s": 3.77, "shear_sound_speed_of_a_polycrystal_in_km/s": 2.16, "Debye_mean_of_the_sound_speeds_in_km/s": 2.39, "highest_sound_speed_in_any_direction_in_km/s": 4.0, "lowest_sound_speed_in_any_direction_in_km/s": 1.74, "acoustic_impedance_of_a_polycrystal_in_MRayl": 23.8, "Debye_temperature_from_the_elastic_constants_in_K": 244, "least_lattice_thermal_conductivity_at_300_K_by_Cahill's_model_in_W/(m_K)": 0.51, "lattice_thermal_conductivity_at_300_K_by_Slack's_formula_in_W/(m_K)": 2.8}, "notes_on_the_results": {"notes": ["Sound, from the elastic constants by VASP's vdW-DF3-opt2: in a polycrystal 3.77 km/s lengthwise and 2.16 in shear, from a bulk modulus of 50.7 GPa, a shear modulus of 29.4 GPa and a density of 6.32 g/cm³. Its acoustic impedance is 23.8 MRayl.", "The three waves' speeds in km/s are 3.66, 2.54 and 2.23 along a; 3.92, 2.23 and 1.74 along b; 3.79, 2.54 and 1.74 along c. Over all directions they range from 1.74 to 4.00.", "Debye temperature: 244 K, from a mean speed of 2.39 km/s, which is over the single crystal's directions and weights the slowest waves most.", "Cahill's model gives 0.51 W/(m K) at 300 K for the conductivity that its lattice would have as a glass, which is roughly the least that it could have.", "Slack's formula gives 2.8 W/(m K) at 300 K, for 16 atoms in the primitive cell and a Grüneisen parameter of 1.53, which is only guessed from Poisson's ratio, 0.26. No scattering of phonons was calculated."]}, "run_times": {"this_calculation": ["The learned potential PET-OMat, finite-difference Hessian to precondition DFT's relaxation, 6 runs (16 atoms): 9 to 16 s each on 4 vCPUs (Intel Xeon), summing to 75 s.", "VASP, vdW-DF3-opt2 relaxation in a fixed cell for the elastic constants, 6 runs (16 atoms, 504 k-points): from 21 min (3 steps) to 63 min (6 steps) on 32 vCPUs, summing to 3.9 h.", "Together these used 125 vCPU-hours."]}}